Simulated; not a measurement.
{"formula": "TaOSe", "space_group": "P2_1/c", "property": "orbital make-up of the electronic states", "method": {"name": "r²SCAN+rVV10, with Löwdin's projections of the states", "program": "our DFT code", "known_error": "In our tests on 61 crystals, our DFT code and VASP agreed within 0.05 eV on a centre and 1 point on a share nine times in ten, but another choice of orbitals often changes a share by 10 to 60% of itself, and typically moves a centre by 0.1 eV, or by 0.3 for an early metal's d and 0.7 for a metal's p."}, "notes": ["Our DFT code projects the states on free atoms' orbitals, made orthogonal by Löwdin's method, and our own script averages over energy, so counts and shares are approximate.", "A shell's centre is the mean energy of the middle 80% of its filled states, over all its element's atoms, and its marks are the means around their 10% and 90% points. Its count includes its share of the bonds, so a formally empty shell has one too.", "What a shell has below the lowest energy that is counted, as in the 2s bands of N, O and F, is left out, so its count can be short.", "Energies are from the valence-band top, and states are counted down to −12 eV. A shell may have gaps between its marks, so its centre is a mean and needn't be a level. Weight in a distant band can pull a mark far out, and the centre too.", "The shares of the highest filled and the lowest empty state are means over any states that are degenerate with them. Those within 0.3 eV can differ, since a flatter band nearby can outweigh that state.", "The rest of the states lies in shells that aren't named, such as most elements' outer s, or in no orbital, as between the atoms. Most metals' empty p shells aren't projected on, so their neighbours' counts and shares take in part of that weight.", "These states are calculated without spin–orbit coupling, which would split Se 4p and Ta 5d, and could mix or swap the make-up of the band edges.", "The remaining notes are on the crystal's structure and ground state.", "The ground state's two gaps alone don't show whether spin–orbit coupling has inverted the bands."], "caution": "The crystal's structure or ground state is in some doubt; see the notes after the results.", "structure": {"cell": {"a": 6.324, "b": 6.475, "c": 5.527, "beta": 105.77}, "sites": [["Ta", "4e", 0.017, 0.1209, 0.2805], ["O", "4e", 0.1284, 0.633, 0.6308], ["Se", "4e", 0.3128, 0.0984, 0.6931]], "relaxed_in": "r²SCAN+rVV10", "starting_structure": "a calculated one from the Alexandria database"}, "values": {"filled_shells": {"Ta 5d": {"electrons_per_atom": 3.1, "centre_eV": -3.75, "lower_mark_eV": -7.1, "upper_mark_eV": -0.3}, "O 2p": {"electrons_per_atom": 4.8, "centre_eV": -5.63, "lower_mark_eV": -7.3, "upper_mark_eV": -3.2}, "Se 4p": {"electrons_per_atom": 4.3, "centre_eV": -3.06, "lower_mark_eV": -5.1, "upper_mark_eV": -1.5}}, "shares_within_0.3_eV_of_the_valence_band_top_percent": {"Ta 5d": 72, "Se 4p": 19, "O 2p": 5, "the rest": 3}, "shares_within_0.3_eV_of_the_conduction_band_bottom_percent": {"Ta 5d": 67, "O 2p": 15, "Se 4p": 13, "the rest": 5}, "shares_of_the_highest_filled_state_percent": {"Ta 5d": 60, "Se 4p": 32, "O 2p": 6, "the rest": 3}, "shares_of_the_lowest_empty_state_percent": {"Ta 5d": 66, "O 2p": 17, "Se 4p": 12, "the rest": 5}}, "ground_state": {"method": "r²SCAN+rVV10", "program": "our DFT code", "energy_above_hull_meV_per_atom": 95, "magnetic_order": "none"}, "notes_on_the_results": {"notes": ["The remaining notes are on the crystal's structure and ground state.", "In r²SCAN+rVV10, a gap as narrow as this crystal's is often half the real one, or less."]}, "run_times": {"this_property": ["Our DFT code, r²SCAN+rVV10 single point with density of states (12 atoms, 150 k-points, 891-point k-mesh for the density of states): 32 s on 16 vCPUs (AMD EPYC)."]}}